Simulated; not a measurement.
{"formula": "Sr2CaIn2Bi4", "space_group": "C2/m", "property": "Bader charges", "method": {"name": "r²SCAN+rVV10, with Bader's analysis of the density", "program": "our DFT code", "known_error": "In our tests on over 100 crystals, our DFT code's and VASP's mean charges of an element differed by 0.01 e in the median, and by about 0.3 e at most, in perchlorates, where our DFT code's match a calculation with all the electrons."}, "notes": ["Sites are numbered by element in the order of the structure's list, and are given only where an element's atoms differ by 0.05 e or more.", "A Bader charge is not an oxidation state: in a salt it's usually smaller, and in an alloy it also counts how the atoms share the space.", "Our own script averages the atoms' charges, and gives any maximum of the density on a bond between two like atoms of a non-metal or metalloid to those atoms.", "Electrons between the atoms, as in an electride, count as an atom's unless the density has a maximum there.", "The values leave out spin–orbit coupling."], "values": {"mean_charges_e": {"Sr": 1.4, "Ca": 1.37, "In": 0.11, "Bi": -1.1}, "charges_of_unlike_sites_e": {"Bi1": -0.98, "Bi2": -1.22}, "mean_basin_volumes_Å3": {"Sr": 22.0, "Ca": 15.3, "In": 27.4, "Bi": 45.4}}, "structure": {"cell": {"a": 16.843, "b": 4.955, "c": 7.604, "beta": 111.28}, "sites": [["Sr", "4i", 0.1281, 0, 0.5995], ["Ca", "2a", 0, 0, 0], ["In", "4i", 0.3341, 0, 0.0006], ["Bi", "4i", 0.2128, 0, 0.2328], ["Bi", "4i", 0.5087, 0, 0.2824]], "relaxed_in": "r²SCAN+rVV10", "starting_structure": "a calculated one from the Alexandria database"}, "ground_state": {"method": "r²SCAN+rVV10", "program": "our DFT code", "energy_above_hull_meV_per_atom": 31, "magnetic_order": "none"}, "run_times": {"this_property": ["Our DFT code, r²SCAN+rVV10 single point with Bader charges (9 atoms, 320 k-points): 20 s on 16 vCPUs (AMD EPYC)."]}}